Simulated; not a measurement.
{"formula": "TiNiRuGa", "space_group": "F-43m", "property": "magnetic ground state among collinear orders", "method": {"name": "r²SCAN", "program": "dft", "known_error": "On metals of V to Ni other than oxides and halides in our tests, it told rightly whether a magnet has a net moment or is an antiferromagnet in 82 of 96, made strong magnets' net moments 14% too large on average, and gave moments to 13 of 22 that have no magnetic order. Its competing phases and elements may have used any of our builds. Put on one zero, their energies agreed within 0.13 meV per atom in nine of ten, but about one magnetic run in fifty ended in another state."}, "notes": ["The moments are spins alone, and a site's is that within a sphere whose radius is about 0.4 of its atom's shortest bond.", "The polarisation is averaged over about 0.1 eV.", "Moments that are too large can reverse the polarisation's sign, as they do in iron.", "In our tests r²SCAN made most magnetic metals' net moments too large, a few by over half. A weak moment can be several times too large, and even a large one may not be real."], "caution": "Some of these results are doubtful; see the notes after them.", "structure": {"cell": {"a": 5.968}, "sites": [["Ti", "4a", 0, 0, 0], ["Ni", "4c", 0.25, 0.25, 0.25], ["Ru", "4d", 0.75, 0.75, 0.75], ["Ga", "4b", 0.5, 0.5, 0.5]], "relaxed_in": "r²SCAN", "starting_structure": "a calculated one from the Open Quantum Materials Database"}, "values": {"magnetic_order": "ferromagnetic", "kind_of_order_is_decided_in_this_method": true, "net_moment_μB_per_formula_unit": 0.81, "magnetisation_T": 0.18, "site_moments_μB": {"Ti": 0.1, "Ni": 0.49, "Ru": 0.22}, "spin_polarisation_at_fermi_level_percent": 20, "list_of_orders": [{"order": "parallel spins", "energy_meV_per_magnetic_atom": 0}, {"order": "spins opposed in 2/3 of the Ni–Ni pairs at 4.22 Å (0.3 μB on Ni and 0.1 μB on Ru)", "energy_meV_per_magnetic_atom": 10.0}, {"order": "no moments", "energy_meV_per_magnetic_atom": 19.3}]}, "ground_state": {"method": "r²SCAN", "program": "dft", "energy_above_hull_meV_per_atom": 38}, "notes_on_the_results": {"notes": ["By their coarse meshes of k-points, the list's energies can be several meV off.", "DFT often gives a metal weak moments that the real one lacks, so this one's may not be real.", "This is the lowest state found from nine collinear starts. The list's distances and energies, per Ni, are from rougher runs with fewer k-points, on the structure relaxed from parallel spins. With the full k-points, and relaxed only where that promised a gain, the best other state lies 12.8 meV per Ni higher."]}}